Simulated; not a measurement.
{"formula": "Cu3PS4", "space_group": "Pmn2_1", "property": "point defect", "of": {"defect": "V on Cu's site", "site": ["Cu", "2a", 0, 0.1514, 0]}, "method": {"name": "r²SCAN supercell at one k-point, searched from several starting structures in PBEsol, corrected for its size, and set against HSE06's band edges", "program": "VASP 6.6.1, with our DFT code for the band edges and the permittivity, and pydefect 0.10.1 for the correction", "known_error": "Twenty-nine levels of Ti to Cu, nearly all in tetrahedral semiconductors, were 0.2 eV from measured ones on average, but both in gaps of over 3.5 eV were 0.8 too high; formation energies were 0.5 eV off for Schottky and Frenkel pairs, nearly all in halides, and a like calculation of neutral oxygen vacancies was 0.8 eV off."}, "notes": ["The remaining notes are on the crystal's structure and ground state.", "r²SCAN puts Cu's and Ag's filled d levels too high, so such a compound's gap is typically 0.6 to 1.1 eV too narrow, and can close."], "caution": "Some of these results are doubtful; see the notes after them.", "values": {"host_band_gap_eV": 2.24, "stable_charges": [2, 1, 0, -1, -2], "transition_levels": [{"charges": "+2/+1", "above_valence_band_eV": 0.39, "below_conduction_band_eV": 1.85}, {"charges": "+1/0", "above_valence_band_eV": 1.45, "below_conduction_band_eV": 0.79}, {"charges": "0/-1", "above_valence_band_eV": 1.5, "below_conduction_band_eV": 0.74}, {"charges": "-1/-2", "above_valence_band_eV": 2.18, "below_conduction_band_eV": 0.06}], "formation_energy_with_fermi_level_at_valence_band_top_eV": {"+2": 0.97, "+1": 1.37, "0": 2.82, "-1": 4.33, "-2": 6.51, "-3": 8.87, "-4": 11.12}, "formation_energy_with_fermi_level_in_mid_gap_eV": 2.49, "growth_for_these_energies": {"favours_the_defect": "most", "chemical_potentials_from_elements_at_0_K_eV": {"V": -2.82, "Cu": -0.51}, "in_equilibrium_with": ["solid Cu₂P₇ from the Materials Project", "solid Cu₃VS₄ from the Materials Project", "solid VPS₃ from the Materials Project"]}, "unpaired_electrons": {"+2": 2, "+1": 3, "0": 2, "-1": 3, "-2": 2}, "capture_of_a_carrier": {"charge_before": 0, "captures": "hole", "zero_phonon_line_eV": 1.45, "relaxation_energy_eV": 0.43, "mean_phonon_energy_meV": 27, "huang_rhys_factor": 15.8, "classical_barrier_to_nonradiative_capture_eV": 0.61, "emission_peak_if_radiative_eV": 1.02, "emission_width_at_300_K_eV": 0.37}}, "structure": {"cell": {"a": 7.22, "b": 6.291, "c": 6.038}, "sites": [["Cu", "2a", 0, 0.1514, 0], ["Cu", "4b", 0.2471, 0.3248, 0.4924], ["P", "2a", 0, 0.8256, 0.5027], ["S", "2a", 0, 0.1355, 0.6231], ["S", "2a", 0, 0.8213, 0.158], ["S", "4b", 0.2372, 0.668, 0.6183]], "relaxed_in": "r²SCAN", "starting_structure": "a measured one from the Crystallography Open Database"}, "ground_state": {"method": "r²SCAN", "program": "our DFT code", "energy_above_hull_meV_per_atom": 0, "magnetic_order": "none"}, "notes_on_the_results": {"notes": ["Charges from +4 to −4 were calculated, in a supercell of 64 atoms whose images lie 11.3 Å apart. There, at one mean-value k-point, away from Γ, VASP relaxed 52 defect structures with PBEsol, and then, with r²SCAN, the best at each charge that the defect held. A relaxation stops, often at its first step in the second functional, once it is predicted to gain under 4 meV more in the first or 8 meV in the second, and that gain is counted. One that runs out of steps may have up to 50 meV left. The size correction (after Kumagai and Oba) uses a static permittivity of 9.6 to 10.2 by axis. Of two sites it is on the one that is lowest at a charge of +4, by 0.09 eV in PBEsol. Its other charges were started only there, and on another site its levels may differ.", "Aligned by the mean electrostatic potential, HSE06's valence-band top lies 0.69 eV below r²SCAN's, and its conduction-band bottom 0.15 eV above r²SCAN's, whose gap is 1.40 eV with the supercell's settings. Unless it is said below, a deep level stays put while those edges move, so its depth changes by that edge's shift.", "At a charge of +2, with two unpaired electrons and 84% of the atoms' spin on one V, it has 4 S at 2.32 to 2.41 Å, where Cu had 4 S at 2.28 to 2.32 Å. At a charge of +1, with three unpaired electrons and 91% of the atoms' spin on one V, it has 4 S at 2.38 to 2.46 Å, where Cu had 4 S at 2.28 to 2.32 Å, and lies 0.3 Å off the site. At a charge of 0, with two unpaired electrons and 80% of the atoms' spin on one V, it has 4 S at 2.28 to 2.43 Å, where Cu had 4 S at 2.28 to 2.32 Å, and lies 0.3 Å off the site. At a charge of −1, with three unpaired electrons and 86% of the atoms' spin on one V, it has 4 S at 2.27 to 2.45 Å, where Cu had 4 S at 2.28 to 2.32 Å, and lies 0.4 Å off the site, and one S atom has moved 1.3 Å off its site. At a charge of −2, with two unpaired electrons and 77% of the atoms' spin on one V, it has 4 S at 2.23 to 2.31 Å, where Cu had 4 S at 2.28 to 2.32 Å, and one S atom has moved 1.2 Å off its site.", "At a charge of −4 it or the atoms near it can rearrange, but the best such structure that was found misses being stable by 0.13 eV where it comes nearest: it has 4 S at 2.10 to 2.27 Å, where Cu had 4 S at 2.28 to 2.32 Å, and lies 0.5 Å off the site, and 3 S atoms have moved 0.9 to 1.1 Å off their sites.", "At a charge of 0 the defect can capture a hole from the valence-band top, which frees 1.45 eV. The atoms then move, by 2.6 amu^½ Å in mass-weighted distance, and give 0.43 eV to phonons, so the emission peaks at 1.02 eV. By the forces that set off that motion, the phonons' mean energy is 27 meV, and so the Huang–Rhys factor is 16. That makes the band 0.25 eV wide at half its height in the cold, and 0.37 eV at 300 K. The two states' parabolas cross 0.61 eV up, which is the classical barrier to capture without light. Any error in HSE06's gap passes into these energies. Stiff modes rule the phonons' mean energy, so the Huang–Rhys factor is a lower bound. This isn't the light of a transition within V's own d or f shells, which wasn't calculated. In our tests in GaN, this method's emission peaks were 0.15 to 0.9 eV too low.", "Where V has a partly filled d or f shell, its levels are less sure, since r²SCAN misplaces such a shell. That near the conduction-band bottom, and at so high a charge, (−1/−2) may not lie in the gap at all, given the error of the correction for the cell's size.", "At a charge of −3, where it isn't stable, the last carriers may be the band's own, which only so small a cell holds near the defect. The size correction reaches 2.2 eV, so the energy at a charge of −3 and −4 is less sure. The level (+2/+1) lies inside r²SCAN's own valence band, and would leave the gap if it moved with that edge to HSE06's. The level (−1/−2) lies inside r²SCAN's own conduction band, and would leave the gap if it moved with that edge to HSE06's. The charge 0 is stable by only 0.03 eV, which is within this method's error, so it may not be stable at all. Only the nearest neighbours are listed, so longer bonds may be left out."]}, "run_times": {"this_property": ["Our DFT code, r²SCAN single point (16 atoms, 36 k-points): 8 s on 4 vCPUs (AMD EPYC).", "Our DFT code, HSE06 single point with band energies (16 atoms, 54 k-points, bands at 3 k-points): 85 s on 16 vCPUs (AMD EPYC).", "Our DFT code, r²SCAN single point with band energies (16 atoms, 64 k-points, bands at 4 k-points): 13 s on 4 vCPUs (AMD EPYC).", "Our DFT code, r²SCAN DFPT Γ-point phonons, permittivity and Born charges with their ground state (16 atoms, 96 k-points, further k-points of its own for the field's response): 80 s on 16 vCPUs (AMD EPYC).", "pydefect, finite-size charge corrections, 60 runs: 2 to 4 s each on 4 vCPUs, summing to 2.3 min.", "Its runs, timed or not, include those on the perfect crystal, and any on an element, but not those behind its hull of competing phases."]}}